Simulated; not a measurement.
{"formula": "LaScIn2", "space_group": "P4/mmm", "property": "magnetic moments under pressure", "method": {"name": "r²SCAN, from cells of slightly less and more volume with the shape and atoms relaxed, at 0 K", "program": "dft", "known_error": "In our tests of r²SCAN on three strongly magnetic metals, the net moment's fall with pressure was within 12% of the measured one in two of them, but three times too small in YFe₂, and in 29 crystals whose d ln m/d ln V was 1 or more, another meta-GGA found no magnetic order in half, and typically differed by a factor of two in the rest."}, "caution": "The crystal's structure or ground state is in some doubt; see the notes after the results.", "values": {"log_moment_slope_with_log_volume": null, "hydrostatic_bulk_modulus_GPa": 57.0}, "structure": {"cell": {"a": 3.716, "c": 7.657}, "sites": [["La", "1a", 0, 0, 0], ["Sc", "1b", 0, 0, 0.5], ["In", "2h", 0.5, 0.5, 0.2873]], "relaxed_in": "r²SCAN", "starting_structure": "a calculated one from the Alexandria database"}, "ground_state": {"method": "r²SCAN", "program": "dft", "energy_above_hull_meV_per_atom": 29, "magnetic_order": "ferromagnetic", "kind_of_order_is_decided_in_this_method": false}, "notes_on_the_results": {"notes": ["With 2% less and more volume (steps of 0.02 in ln V), and the shape and atoms relaxed, in the same magnetic order, the pressure changes by +1.15 and −1.13 GPa, which is a bulk modulus of 57.0 GPa. Each 1% of volume changes a by 0.37% and c by 0.26%.", "The moments are lost when squeezed, so no slope is given. From the squeezed cell to the stretched one, the integral of the spin density's size is 0.000, 0.106 and 0.117 μB per atom.", "The remaining notes are on the crystal's structure and ground state.", "The magnetic order is undecided, since the lowest states are too close to rank with confidence. DFT often gives a metal weak moments that the real one lacks, so this one's may not be real."]}, "run_times": {"this_property": ["r²SCAN relaxation in a fixed cell, 9 runs (4 atoms, 1,944 k-points, spin-polarised): from 15 s (1 step) to 32 s (3 steps) on 16 vCPUs (AMD EPYC), summing to 3.5 min."]}}